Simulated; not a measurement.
{"formula": "ZnGa2Te3S", "space_group": "P1", "property": "band gap", "method": {"name": "HSE06, without phonons or spin–orbit coupling, but for the values that name the coupling", "program": "dft", "known_error": "In our tests on 150 semiconductors to which it gave 1 to 4 eV, HSE06 missed the measured gap by 0.3 eV on average, and was up to about 1 eV too narrow in ionic ones."}, "notes": ["The change that spin–orbit coupling makes to the gap is from HSE06 made self-consistent with it.", "In our tests on 16 gaps under 4 eV, HSE06 with the coupling was 0.2 eV narrower than measured on average, and it can be 1 eV narrower in an ionic crystal.", "Coordinates of k are in the reciprocal axes of the conventional cell."], "structure": {"cell": {"a": 5.817, "b": 5.843, "c": 6.986, "alpha": 114.53, "beta": 113.03, "gamma": 91.38}, "sites": [["Zn", "1a", 0, 0, 0], ["Ga", "1a", 0.5345, 0.5364, 0.0028], ["Ga", "1a", 0.7601, 0.3014, 0.5267], ["Te", "1a", 0.147, 0.1331, 0.7376], ["Te", "1a", 0.3871, 0.8898, 0.2806], ["Te", "1a", 0.9236, 0.4291, 0.2779], ["S", "1a", 0.6452, 0.6459, 0.7617]], "relaxed_in": "r²SCAN+rVV10", "starting_structure": "a calculated one from the Open Quantum Materials Database"}, "values": {"band_gap_eV": 1.89, "gap_type": "indirect", "valence_top_at": "Γ", "conduction_bottom_at": "zone-boundary point k = (0.5, 0.5, −0.5)", "least_direct_gap_eV": 2.09, "least_direct_gap_at": "Γ", "band_gap_with_spin_orbit_eV": 1.68, "least_direct_gap_with_spin_orbit_eV": 1.87}, "ground_state": {"method": "r²SCAN+rVV10", "program": "dft", "energy_above_hull_meV_per_atom": 29, "band_gap_eV": 1.44, "band_gap_with_spin_orbit_eV": 1.26, "magnetic_order": "none"}, "run_times": {"this_property": ["HSE06 single point with band energies, 2 runs (7 atoms): 17 s (3×3×3 k-mesh, bands at 2 k-points) and 39 s (100 k-points, bands at 5 k-points) on 16 vCPUs (AMD EPYC).", "HSE06+SOC single point with band energies (7 atoms, 3×3×3 k-mesh, bands at 2 k-points): 1.9 min on 16 vCPUs (AMD EPYC).", "Together these used 46 vCPU-minutes."]}}